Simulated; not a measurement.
{"formula": "LiSrBi", "space_group": "Pnma", "property": "lattice thermal conductivity", "of": {"temperature_K": 600}, "method": {"name": "the phonons' Boltzmann equation with three-phonon, four-phonon and isotope scattering, and wave-like tunnelling between branches, on forces from r²SCAN+rVV10", "program": "The DFT code, phono3py 4.13 and FourPhonon 1.3, with our own scripts for the force constants", "known_error": "In our test of r²SCAN near 300 K on 7 crystals with such strongly damped phonons, it was typically a factor of 1.4 from the measured value, and mostly too low."}, "notes": ["The crystal is taken as perfectly ordered, and any mixing of its elements on one kind of site, as in a solid solution, would usually lower the conductivity, and greatly if their masses differ widely.", "The conductivity is a mean over directions, for the perfect lattice as it is at 0 K, whether or not that survives to this temperature.", "The force constants were fitted to the forces in 118 randomly displaced supercells, with Born charges found by perturbation theory with r²SCAN.", "The strongest bonds set the cubic forces' share, which says little of a loosely held atom.", "The carriers' medians are weighted by the heat that each mode carries, and that of the free path needn't be the product of the other two. These medians follow whichever modes still carry the heat, so more scattering can raise them.", "Branches are counted from the lowest at each wavevector.", "The phonons' mesh has 637 wavevectors, and a listed mode's share of the heat is that of all its equivalent wavevectors together. The modes nearest Γ also stand for the longer waves that the mesh misses, so their shares, and those of the lowest frequencies, depend on the mesh. The four-phonon rates are sampled at random, so the lifetime and share of a mode that is scattered mostly that way can be far off.", "Tunnelling between branches is in the conductivity, and is left out of the shares of the heat and of the medians.", "Wavevectors q are in the reciprocal axes of the conventional cell.", "The vibrations are calculated without spin–orbit coupling, which can shift them with such heavy atoms.", "The remaining notes are on the crystal's structure and ground state.", "The ground state's two gaps alone don't show whether spin–orbit coupling has inverted the bands.", "Without spin–orbit coupling, the gap in r²SCAN+rVV10 of a compound of Pb, Bi or Po can be far wider than the real one, as it is in PbTe and Bi₂Te₃.", "With spin–orbit coupling a gap in r²SCAN+rVV10 is usually too narrow, unless the bands are inverted, so it needn't be nearer the real one than the gap without."], "caution": "Some of these results are doubtful; see the notes after them.", "values": {"conductivity_W_per_m_K": 1.2, "conductivity_by_axis_W_per_m_K": {"a": 1.2, "b": 1.4, "c": 0.91}, "isotopically_pure_conductivity_W_per_m_K": 1.2, "conductivity_in_100_nm_grains_W_per_m_K": 1.0, "conductivity_by_axis_within_one_100_nm_grain_W_per_m_K": {"a": 1.0, "b": 1.2, "c": 0.78}, "frequency_below_which_heat_is_carried_in_100_nm_grains_cm-1": {"50%": 46, "90%": 76}, "percent_of_heat_by_the_lowest_three_branches_in_100_nm_grains": 58, "lattice_thermal_diffusivity_mm2_per_s": 0.83, "isochoric_heat_capacity_MJ_per_m3_K": 1.43, "heat_carriers": {"median_free_path_nm": 12, "median_speed_km_per_s": 1.7, "median_lifetime_ps": 7.4, "percent_of_heat_capacity_that_carries_half_the_heat": 2.0}, "frequency_below_which_heat_is_carried_cm-1": {"50%": 42, "90%": 73}, "percent_of_heat_by_frequency_cm-1": {"0 to 20": 16, "20 to 30": 14, "30 to 40": 15, "40 to 50": 17, "50 to 60": 13, "60 to 70": 13, "70 to 80": 5, "80 to 90": 1, "90 to 100": 1, "over 100": 5}, "percent_of_heat_by_branch": {"1": 19, "2": 19, "3": 25, "4": 6, "5": 4, "6": 3, "7 to 36": 23}, "modes_that_carry_the_most_heat": [{"branch": 3, "at": "q = (1/7, 0, 0)", "equivalent_wavevectors": 2, "frequency_cm-1": 19, "speed_km_per_s": 3.2, "lifetime_ps": 41, "percent_of_heat": 3.0}, {"branch": 3, "at": "q = (0, 1/13, 0)", "equivalent_wavevectors": 2, "frequency_cm-1": 18, "speed_km_per_s": 3.5, "lifetime_ps": 34, "percent_of_heat": 2.4}, {"branch": 3, "at": "q = (0, 1/13, 1/7)", "equivalent_wavevectors": 4, "frequency_cm-1": 27, "speed_km_per_s": 3.4, "lifetime_ps": 18, "percent_of_heat": 2.2}, {"branch": 3, "at": "q = (1/7, 1/13, 1/7)", "equivalent_wavevectors": 8, "frequency_cm-1": 33, "speed_km_per_s": 3.2, "lifetime_ps": 9.6, "percent_of_heat": 1.9}, {"branch": 1, "at": "q = (1/7, 1/13, 0)", "equivalent_wavevectors": 4, "frequency_cm-1": 16, "speed_km_per_s": 2.0, "lifetime_ps": 38, "percent_of_heat": 1.7}, {"branch": 2, "at": "q = (1/7, 1/13, 1/7)", "equivalent_wavevectors": 8, "frequency_cm-1": 20, "speed_km_per_s": 2.0, "lifetime_ps": 17, "percent_of_heat": 1.3}, {"branch": 3, "at": "q = (0, 0, 1/7)", "equivalent_wavevectors": 2, "frequency_cm-1": 16, "speed_km_per_s": 2.8, "lifetime_ps": 24, "percent_of_heat": 1.2}, {"branch": 3, "at": "q = (1/7, 2/13, 1/7)", "equivalent_wavevectors": 8, "frequency_cm-1": 45, "speed_km_per_s": 3.0, "lifetime_ps": 8.1, "percent_of_heat": 1.2}], "heat_capacity_weighted_anharmonic_linewidth_percent_of_frequency": 5.5, "that_linewidth_without_four_phonon_scattering_percent": 3.3, "cubic_forces_at_classical_thermal_displacements_percent_of_harmonic": 27, "four_phonon_percent_of_heat_carrying_phonons_scattering": 25, "tunnelling_percent_of_conductivity": 7}, "structure": {"cell": {"a": 8.148, "b": 4.894, "c": 8.594}, "sites": [["Li", "4c", 0.1589, 0.25, 0.0753], ["Sr", "4c", 0.0038, 0.25, 0.7077], ["Bi", "4c", 0.276, 0.25, 0.4062]], "relaxed_in": "r²SCAN+rVV10", "starting_structure": "a calculated one from the Materials Project"}, "ground_state": {"method": "r²SCAN+rVV10", "program": "dft", "energy_above_hull_meV_per_atom": 0, "magnetic_order": "none"}, "notes_on_the_results": {"notes": ["The conductivity would be 43% higher without four-phonon scattering, and unchanged in the relaxation-time approximation.", "Our own correction for the longest sound waves, which phono3py's mesh samples poorly, gives 9% of the conductivity.", "The grains' walls are taken to scatter every phonon. The conductivity in grains includes 0.09 W/(m K) of tunnelling, which was calculated again with the walls' scattering added to the modes' widths. The values by axis within one grain include tunnelling.", "Tunnelling isn't calculated again for the mean values without four-phonon scattering and with one isotope of each element, but is held at 0.09 W/(m K).", "By the fitted force constants, the lowest optical mode at Γ is 51 cm⁻¹, moving the atoms mostly along c, with 80% of its kinetic energy on Bi and 18% on Sr; and the lowest mode of the waves that double the cell, at q = (0, 0, 1/2), is 37 cm⁻¹, moving the atoms mostly along a, with 71% of its kinetic energy on Bi and 27% on Sr. Under 40 cm⁻¹ the fit can be off by tens of cm⁻¹, and can hide a weak instability. A mode can be low because its atoms are heavy, so these shares needn't show which atom is held most loosely.", "At 600 K its phonons are strongly damped. Heat then also shifts their frequencies, which is left out, and can change the value by a third or more.", "A separate calculation of its harmonic spectrum, by frozen waves, found no imaginary mode at its own wavevectors.", "The remaining notes are on the crystal's structure and ground state.", "Only estimates put some other structures of this formula higher, so one may still be lower. They rest partly on a stored DFT result in the DFT code's r²SCAN, shifted by a fit to the scale of the DFT code's r²SCAN+rVV10, and partly on a structure that a learned potential relaxed, and DFT didn't."]}, "run_times": {"this_property": ["Drawing of randomly displaced supercells: 1 s on 4 vCPUs (Intel Xeon).", "r²SCAN+rVV10 single point, 122 runs: from 8 s (36 atoms, 2×2×2 k-mesh) to 29 s (60 atoms, 2×2×2 k-mesh) on 16 vCPUs (AMD EPYC), summing to 29 min.", "r²SCAN DFPT permittivity and Born charges with their ground state (12 atoms, 72 k-points, 270-point k-mesh for the density and further k-points of its own for the field's response): 76 s on 16 vCPUs (AMD EPYC).", "phono3py and FourPhonon, phonon Boltzmann transport with three-phonon scattering and randomly sampled four-phonon processes, after a fit of force constants to given forces (12 atoms, 637 three-phonon q-points): 2.3 min on 16 vCPUs (Intel Xeon).", "Together these used 8.6 vCPU-hours."]}}